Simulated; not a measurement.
{"formula": "BiSn3Te4", "space_group": "R-3m", "property": "electric field gradients and quadrupole couplings", "method": {"name": "r²SCAN+rVV10", "program": "dft", "known_error": "In our tests on 74 crystals, 83 quadrupole couplings of various elements lay typically 10% from the measured ones, and within 25% four times in five, though small ones can be far off."}, "notes": ["Spin–orbit coupling is left out, which can move the gradients at and beside Bi, Sn and Te. In our tests it moved some heavy elements' by next to nothing, and Bi's in Bi₂Se₃ by over half."], "caution": "Some of these results are doubtful; see the notes after them.", "values": {"sites": null}, "structure": {"cell": {"a": 4.589, "c": 41.88}, "sites": [["Bi", "3a", 0, 0, 0], ["Sn", "3b", 0, 0, 0.5], ["Sn", "6c", 0, 0, 0.2491], ["Te", "6c", 0, 0, 0.1249], ["Te", "6c", 0, 0, 0.3755]], "relaxed_in": "r²SCAN+rVV10", "starting_structure": "a calculated one from the Materials Project"}, "ground_state": {"method": "r²SCAN+rVV10", "program": "dft", "energy_above_hull_meV_per_atom": 69, "magnetic_order": "none"}, "notes_on_the_results": {"notes": ["The gradients are for atoms at rest. Vzz is the tensor's principal value of largest size, in 10²¹ V/m², and η its asymmetry. C_Q is the size of eQVzz/h, for ²⁰⁹Bi, which has spin 9/2 and Q = −422 mb (arXiv:2503.19488). A site's number counts its element's sites in the structure's order. None is given as a value, since a gradient at Bi didn't settle.", "The gradient at Bi didn't settle, since its Vzz of about −4.43 changes by 1.56 on a coarser mesh of k-points.", "Vzz at other sites: Sn1 −0.81, Sn2 +0.11, Te1 −6.72, Te2 −5.56. Vzz at Sn2 is unsure, since it changes much with the k-points.", "At another element's site that isn't called unsure, a coarser mesh of k-points may change the gradient by up to a quarter, or by 0.04 × 10²¹ V/m² where it is small."]}, "run_times": {"this_property": ["r²SCAN+rVV10 single point with electric field gradients, 2 runs (8 atoms, 800 eV cutoff): 26 s (1,682 k-points) and 39 s (784 k-points) on 16 vCPUs."]}}